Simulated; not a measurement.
{"material": "Fm-3m TbAs(100) on Pm-3m Ti₃AlN(100)", "family": "joints between two conductors", "design": {"substrate": "Ti3AlN", "film": "TbAs", "fit": 1}, "method": "One abrupt interface between two stoichiometric slabs in vacuum, at 0 K, with the film strained to the substrate. Indices are on the axes of each space group's standard setting. Each crystal was relaxed beforehand in r²SCAN+rVV10 in VASP. The learned potential PET-MAD ranked its faces and endings, and with D3 chose the arrangement, and but for magnetic metals and some other magnets set the film's thinning and inner displacements and each slab's far face, which DFT holds as they are. r²SCAN+rVV10 in our DFT code (PAW, 480 eV, dipole correction) relaxed up to 6 Å on each side of the interface, and the same atoms of each slab alone, for up to three pairs of endings. The values are those of the pair with the highest work of separation less the cost of its two cuts, which is the potential's less what the bare slabs gain in DFT.", "check_against_measurements": {"summary": "The works were compared with published values for 30 pairs. The 6 pairs of solid elements, whose values rest on estimated surface energies, were 0.27 J/m² off (root mean square), but the 24 of a metal on a carbide, nitride or boride, mostly measured as liquid drops and then raised by 28% (the median by which the solid metals' calculated surface energies exceed their liquids' measured surface tensions), were 1.3 J/m² too high on average, and their differences hardly beat predicting none (1.15 against 1.26 J/m²). The work functions of 41 faces, nearly all of elements, were 0.31 eV off, and 0.11 eV too low on average. Works between other compounds, and the distance, are unchecked. About a fifth of the library was added after this comparison: most of its magnets, ordered alloys and semimetals, every crystal of over 24 atoms, and those with Pr, Nd or a noble gas.", "properties": {"work of separation": {"bar": "missed, with an error in a change of 1.18 J/m², against a bar of 0.45 and 1.44 for predicting no change", "least_change_taken_as_resolved": "1.45 J/m²"}, "contact potential": {"bar": "missed, with an error in a change of 0.41 eV, against a bar of 0.30 and 0.82 for predicting no change", "least_change_taken_as_resolved": "0.45 eV"}}}, "known_limit": "Where our DFT code holds a lanthanide's 4f shell in the core, it uses pslibrary's PAW files with an added f projector. That projector was set by agreement with VASP, so a repeat in VASP isn't wholly independent.", "warnings": ["The 4f electrons of Tb are held in the core, as for a trivalent atom, by pslibrary's PAW files with an added f projector that was set by agreement with VASP.", "Nothing tests how far the two crystals would react in time, or whether this interface could be grown. Other faces, endings or oxygen contents can give very different values."], "caution": "Some of these results are doubtful; see the notes after them.", "substrate": {"formula": "Ti3AlN", "space_group": "Pm-3m", "lattice_lengths_A": [4.11, 4.11, 4.11], "face": "(100)", "cells_in_the_ending": 1, "outer_planes_before_relaxing": "Ti₂N, TiAl at 2.1 Å", "on_the_relaxed_bare_face": "each element's outermost atom lies at a depth of 0.0 Å for N, 0.3 Å for Ti and 2.2 Å for Al", "bare_work_function_eV": 3.78}, "film": {"formula": "TbAs", "space_group": "Fm-3m", "lattice_lengths_A": [5.824, 5.824, 5.824], "face": "(100)", "cells_in_the_ending": 1, "outer_planes_before_relaxing": "TbAs, TbAs at 2.9 Å", "on_the_relaxed_bare_face": "each element's outermost atom lies at a depth of 0.0 Å for As and 0.1 Å for Tb", "note": "The lattice lengths are the unstrained crystal's, and the bare levels the strained film's.", "bare_work_function_eV": 3.99}, "fit": "1 cell of TbAs(100) on 1 of Ti₃AlN(100), with [01-1] along [010], in 16.9 Å² and 23 atoms; the film is strained by −0.2% and −0.2% in the plane and +0.3% along its normal", "values": {"work_of_separation_J_per_m2": 2.47, "shortest_distance_across_A": 2.34, "contact_potential_eV": 0.21}, "standard_errors": {}, "definitions": {"work_of_separation_J_per_m2": "The energy to part the interface into two relaxed slabs, with the film still strained.", "shortest_distance_across_A": "The shortest distance between an atom of the substrate and one of the film.", "contact_potential_eV": "The film's work function less the substrate's, on the bare faces that join."}, "search": ["the learned potential PET-MAD, with D3's dispersion, relaxed 32 placings of 2 pairs of endings, and has a work of separation of 2.95 J/m² for this one", "Ti₃AlN ends, before relaxing and in one cell of its face, in Ti₂N, TiAl at 2.1 Å", "TbAs ends, before relaxing and in one cell of its face, in TbAs, TbAs at 2.9 Å", "the potential has no spin, and was given Y in place of Tb"], "other_endings": ["in the same DFT with Ti₃AlN ending in TiAl, Ti₂N at 2.1 Å, which ranks 0.38 J/m² behind: contact potential −0.13 eV and work of separation 2.09 J/m², with a bare work function of 4.12 eV for Ti₃AlN and As–Ti nearest across (its joined cell's furthest atom, of Al, moved 0.18 Å)"], "bonding": "shortest distance across 2.34 Å (Tb–N, the film's atom first); contacts within 1.17 times their covalent radii and 0.7 Å of both atoms' shortest: Tb–N 5.9 per nm² at 2.34 Å, As–Ti 23.7 per nm² at 2.95 Å", "structure": {"cell_A": [[4.11, 0.0, 0.0], [0.0, 4.11, 0.0], [0.0, 0.0, 34.56]], "symbols": "Ti Al Ti Ti N Ti Al Ti Ti N Ti Al Ti Ti N Tb As Tb As Tb As Tb As", "substrate_atoms": 15, "positions_from_the_learned_potential_A": [[2.05, 2.06, 6.68], [0.0, 0.0, 6.74], [4.11, 2.05, 8.7], [2.06, 0.0, 8.7], [2.06, 2.05, 8.69], [2.06, 2.06, 10.74], [0.0, 0.0, 10.76], [4.11, 2.06, 12.79], [2.06, 0.0, 12.79], [2.05, 2.06, 12.78], [2.06, 2.06, 14.83], [0.0, 0.0, 14.82], [0.0, 2.06, 16.8], [2.06, 0.01, 16.8], [2.06, 2.06, 16.93], [4.11, 0.01, 27.74], [2.06, 2.07, 27.88], [2.06, 2.07, 24.95], [0.0, 0.01, 24.92], [0.0, 0.01, 22.04], [2.05, 2.07, 22.06], [2.06, 2.06, 19.25], [0.0, 0.0, 18.78]], "relaxed_positions_A": [[2.05, 2.06, 6.68], [0.0, 0.0, 6.74], [4.11, 2.05, 8.7], [2.06, 0.0, 8.7], [2.06, 2.05, 8.69], [2.06, 2.06, 10.74], [0.0, 0.0, 10.76], [4.11, 2.06, 12.78], [2.06, 0.0, 12.78], [2.06, 2.06, 12.8], [2.06, 2.06, 14.85], [0.0, 0.0, 14.85], [0.0, 2.06, 16.77], [2.06, 0.0, 16.77], [2.06, 2.06, 17.0], [4.11, 0.01, 27.87], [2.06, 2.06, 28.01], [2.06, 2.06, 25.07], [0.0, 0.0, 25.04], [0.0, 0.0, 22.17], [2.06, 2.06, 22.17], [2.06, 2.06, 19.35], [0.0, 0.0, 18.89]], "largest_force_eV_per_A": 0.067}, "notes_on_the_results": {"warnings": ["TbAs has few states at its Fermi level, which its faces, strain or doping can therefore move, and it's calculated without spin–orbit coupling."]}, "run_times": ["structure search with the learned potential PET-MAD and D3 (23 atoms): 83 s on 16 vCPUs (AMD EPYC).", "r²SCAN+rVV10 relaxation of a slab in our DFT code, 5 runs (8 to 23 atoms): 11 to 112 s each on 16 vCPUs (AMD EPYC, Intel Xeon).", "r²SCAN+rVV10 single point of a slab in our DFT code, 5 runs (8 to 23 atoms): 31 to 154 s each on 16 vCPUs (Intel Xeon)."]}